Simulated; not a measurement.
{"material": "amorphous SiO₂/largely crystalline HfO₂ with an oxide layer of 50% Ag and 50% Ba", "family": "dipole layers between amorphous silica and largely crystalline hafnia", "design": {"dopant": "Ag", "codopant": "Ba", "share": 50}, "added_cations_1e14_per_cm2": {"Ag": 3.63, "Ba": 3.63}, "method": "Learned potentials made this structure. NEP89 quenched the two films, and PET-MAD relaxed them, and then, with every mass set to 25 u, melted the middle of the stack at 5000 K, held it at 3200 K for 4.5 ps, cooled it to 1400 K in 9 ps and then to 100 K, and relaxed it. r²SCAN at 500 eV (PAW, Γ point, dipole correction) then relaxed it for up to 12 steps, towards 0.12 eV/Å. Atoms tagged 0 stayed where the potentials put them, and those tagged 2 moved as one body. The undoped stacks' and crystalline oxides' values were calculated beforehand in the DFT code, with the same PAW files. A threshold shift is the vacuum step of a blank, which is the same stack with a layer of HfO₂, less this stack's.", "check_against_measurements": "This method missed its check: for six elements, differences between mean shifts were 0.32 V off, where 0.25 was allowed and predicting no change gives 0.44. That supports a large change's direction, and not its size. The other quantities are unchecked. No measured shift was compared for Ag. No measured shift was compared for Ba.", "limits": "There is no silicon channel, gate metal or fixed charge, and the layer was put at the interface by hand. The potentials have no explicit long-range electrostatics. PET-MAD's energies favour large dipoles more than r²SCAN's do, so it probably exaggerates differences between layers. The slab's free faces can set its gap. The melt's height is fixed by an assumed volume for each oxide, which the added thickness mostly repeats.", "note": "This is one small glass. Its step scatters from glass to glass by 0.6 to 1.2 V, depending on the layer, so only the mean of many is a prediction. A state's shares are as the DFT code divides it among the atoms, and another division would give other shares.", "zero_of_the_shifts": "The blank only adds HfO₂ to HfO₂, which should shift nothing, yet its vacuum step lies 0.26 ± 0.05 V from that of the stack with no layer, for an unknown cause. So the zero of these shifts is unsure by about that much, and those from the blank were mostly more negative than the measured ones.", "threshold_shift_of_all_cells_V": {"mean": -1.157, "standard_error": 0.089, "cells": 121, "mean_from_the_stack_with_no_layer": -0.899}, "r2SCAN": {"vacuum_step_hafnia_less_silica_eV": -0.171, "slab_gap_eV": 2.667, "highest_filled_state_shares": {"O": 0.46, "Si": 0.01, "Hf": 0.02, "Ag": 0.51, "Ba": 0.01}, "lowest_empty_state_shares": {"O": 0.46, "Si": 0.11, "Hf": 0.01, "Ag": 0.34, "Ba": 0.08}, "threshold_shift_V": -1.251, "largest_force_left_eV_per_angstrom": 1.457, "dopants": {"Ag": {"effective_coordination_number": 3.13, "oxygen_bond_angstrom": 2.296, "share_of_its_oxygens_on_Si": 0.75, "share_of_its_oxygens_on_Hf": 0.5}, "Ba": {"effective_coordination_number": 5.55, "oxygen_bond_angstrom": 2.731, "share_of_its_oxygens_on_Si": 0.76, "share_of_its_oxygens_on_Hf": 0.43}}, "Si_O_Si_bridges": 42, "oxygens_on_one_Si": 12, "O_O_bonds": 0}, "structure_from_the_learned_potentials": {"cell_angstrom": [10.5, 10.5, 29.0], "elements": "O O Si O O O O O O Si Si O Si Si Si O O O Si O O O Si O O O Si Si O O Si O O O Si O Si O O Si O O O O O Si O Si O Si Si O O Si Si Si O O O O O Si O O O O Si Si O O O O Hf Hf O Hf O O Hf O Hf O O Hf Hf O Hf O Hf O O O O O O Hf O O O O O Hf O Hf O O Hf Hf O O Hf O O O O O O O O O Hf O O O O Hf O O Hf Hf Hf O O Hf O Hf Hf O O O O O Hf O Ag Ag Ba Ba O Ba O Ag Ba Ag O O O O", "tags": "10000100011111010100010000011110100100011101110110011100100100010010101011121212111122212122221111112211112121212221212212112212111122222222112211111111111111", "positions_angstrom": [[5.27, 4.251, 10.097], [2.27, 1.735, 8.32], [4.449, 5.534, 6.122], [8.019, 7.15, 5.129], [8.524, 3.012, 6.354], [5.368, 6.573, 11.184], [5.318, 6.712, 5.381], [0.569, 9.319, 8.57], [6.514, 10.289, 7.62], [2.962, 0.776, 9.442], [1.392, 8.409, 15.094], [5.675, 8.678, 9.572], [8.347, 5.457, 12.105], [1.999, 8.316, 11.934], [6.81, 8.898, 8.437], [5.448, 3.767, 16.01], [5.598, 1.404, 5.757], [8.315, 9.097, 9.095], [6.651, 0.181, 6.022], [6.735, 7.722, 7.327], [9.37, 0.597, 7.773], [3.624, 8.387, 11.523], [8.494, 4.187, 7.467], [1.124, 5.967, 8.245], [9.398, 8.479, 6.82], [2.342, 7.92, 7.098], [1.857, 1.486, 6.732], [9.864, 3.845, 10.094], [3.993, 1.151, 10.533], [3.157, 5.677, 9.947], [6.844, 4.422, 16.478], [7.057, 4.287, 8.167], [3.863, 4.749, 12.384], [2.818, 5.676, 6.028], [5.484, 4.293, 8.512], [1.323, 7.23, 10.843], [4.62, 2.615, 6.254], [8.17, 0.663, 5.585], [8.886, 5.684, 7.05], [5.156, 8.175, 11.048], [1.806, 7.821, 13.52], [9.431, 4.81, 13.205], [1.88, 10.378, 6.5], [0.884, 9.912, 14.946], [8.69, 4.87, 10.631], [1.568, 5.937, 9.858], [4.791, 5.529, 7.717], [4.362, 5.304, 10.976], [8.171, 7.054, 12.087], [1.972, 9.331, 7.733], [1.638, 6.504, 6.778], [9.815, 2.415, 10.816], [8.456, 9.63, 13.017], [8.236, 3.786, 13.827], [9.27, 1.555, 6.45], [6.573, 7.714, 5.708], [2.735, 8.163, 16.02], [0.367, 1.914, 6.173], [4.869, 4.063, 5.522], [8.415, 2.233, 13.603], [4.868, 2.918, 7.856], [9.285, 6.987, 6.168], [3.149, 9.836, 8.725], [6.196, 8.909, 12.045], [9.59, 3.572, 8.495], [6.321, 9.27, 5.235], [7.513, 8.345, 12.935], [9.541, 9.507, 8.076], [1.443, 9.792, 11.783], [3.066, 2.214, 5.935], [0.768, 4.625, 10.375], [0.346, 6.641, 5.777], [5.061, 4.545, 19.821], [8.402, 4.528, 19.71], [10.21, 0.545, 20.171], [3.176, 0.728, 22.333], [6.682, 8.593, 19.804], [8.425, 9.819, 21.855], [4.87, 9.645, 19.504], [6.674, 7.414, 23.868], [0.079, 1.846, 18.197], [6.757, 3.269, 20.188], [10.021, 3.381, 19.455], [6.528, 1.881, 18.706], [10.175, 5.975, 22.344], [3.171, 4.601, 23.818], [8.429, 3.31, 23.441], [6.954, 7.809, 14.326], [4.927, 8.562, 23.439], [5.245, 0.459, 18.064], [1.427, 7.091, 22.052], [4.924, 1.846, 22.048], [4.926, 7.093, 22.05], [3.173, 9.852, 23.801], [10.123, 5.792, 20.248], [8.448, 9.809, 19.596], [1.331, 0.298, 18.059], [10.312, 8.592, 19.467], [8.378, 0.898, 18.275], [8.338, 8.546, 17.832], [10.174, 7.413, 23.867], [3.176, 5.974, 22.345], [3.24, 0.364, 20.247], [1.28, 4.72, 19.641], [6.674, 0.54, 20.224], [1.78, 3.313, 18.229], [6.675, 5.978, 22.342], [3.535, 3.554, 16.914], [10.179, 2.161, 23.861], [10.126, 1.918, 16.357], [8.426, 8.565, 23.439], [4.899, 5.919, 18.405], [8.43, 4.57, 21.862], [1.43, 1.845, 22.042], [1.421, 9.817, 21.854], [4.681, 3.033, 18.578], [6.678, 9.857, 23.811], [5.059, 8.294, 17.792], [4.931, 9.818, 21.855], [10.18, 4.603, 23.819], [1.526, 9.819, 19.754], [3.176, 2.158, 23.868], [6.725, 5.857, 20.138], [7.399, 3.681, 17.831], [4.921, 4.567, 21.862], [4.925, 3.31, 23.443], [8.579, 5.99, 18.256], [6.676, 4.604, 23.813], [3.319, 7.084, 17.687], [6.668, 7.137, 18.346], [10.078, 7.254, 18.025], [3.15, 5.292, 20.227], [8.424, 7.094, 22.05], [10.177, 0.726, 22.335], [6.675, 2.164, 23.864], [1.426, 8.561, 23.439], [6.675, 0.728, 22.336], [3.178, 7.411, 23.87], [10.175, 9.855, 23.81], [8.427, 1.845, 22.048], [1.39, 6.315, 18.316], [6.67, 6.04, 16.507], [1.428, 3.31, 23.44], [1.426, 4.566, 21.859], [3.532, 2.746, 11.81], [0.75, 0.91, 10.825], [4.804, 6.203, 14.434], [8.793, 10.232, 15.663], [8.021, 4.202, 15.357], [0.961, 1.832, 14.27], [3.21, 5.444, 16.417], [8.704, 6.724, 15.286], [7.626, 1.0, 11.579], [3.276, 0.321, 16.825], [2.991, 8.468, 19.257], [0.16, 7.644, 16.006], [2.948, 2.272, 15.629], [7.111, 4.576, 12.819]]}, "structure_after_r2SCAN": {"cell_angstrom": [10.5, 10.5, 29.0], "elements": "O O Si O O O O O O Si Si O Si Si Si O O O Si O O O Si O O O Si Si O O Si O O O Si O Si O O Si O O O O O Si O Si O Si Si O O Si Si Si O O O O O Si O O O O Si Si O O O O Hf Hf O Hf O O Hf O Hf O O Hf Hf O Hf O Hf O O O O O O Hf O O O O O Hf O Hf O O Hf Hf O O Hf O O O O O O O O O Hf O O O O Hf O O Hf Hf Hf O O Hf O Hf Hf O O O O O Hf O Ag Ag Ba Ba O Ba O Ag Ba Ag O O O O", "tags": "10000100011111010100010000011110100100011101110110011100100100010010101011121212111122212122221111112211112121212221212212112212111122222222112211111111111111", "positions_angstrom": [[5.318, 4.188, 10.098], [2.27, 1.735, 8.32], [4.449, 5.534, 6.122], [8.019, 7.15, 5.129], [8.524, 3.012, 6.354], [5.338, 6.602, 10.935], [5.318, 6.712, 5.381], [0.569, 9.319, 8.57], [6.514, 10.289, 7.62], [2.765, 0.709, 9.613], [1.314, 9.075, 14.606], [5.623, 8.763, 9.483], [8.332, 5.853, 11.751], [1.943, 8.647, 11.47], [6.81, 8.898, 8.437], [5.414, 4.314, 15.342], [5.598, 1.404, 5.757], [8.308, 9.081, 9.069], [6.651, 0.181, 6.022], [6.735, 7.722, 7.327], [9.37, 0.597, 7.773], [3.598, 8.424, 11.374], [8.494, 4.187, 7.467], [1.124, 5.967, 8.245], [9.398, 8.479, 6.82], [2.342, 7.92, 7.098], [1.857, 1.486, 6.732], [9.738, 4.045, 10.068], [3.717, 1.437, 10.616], [3.129, 5.566, 9.93], [6.747, 5.014, 15.902], [7.057, 4.287, 8.167], [4.006, 4.809, 12.396], [2.818, 5.676, 6.028], [5.484, 4.293, 8.512], [1.316, 7.382, 10.574], [4.62, 2.615, 6.254], [8.17, 0.663, 5.585], [8.886, 5.684, 7.05], [5.105, 8.188, 10.897], [1.499, 8.419, 13.049], [9.38, 4.983, 12.757], [1.88, 10.378, 6.5], [0.872, 10.588, 14.364], [8.646, 5.294, 10.262], [1.572, 5.944, 9.832], [4.791, 5.529, 7.717], [4.379, 5.247, 10.934], [8.288, 7.453, 11.737], [1.972, 9.331, 7.733], [1.638, 6.504, 6.778], [9.342, 2.727, 10.955], [8.366, 10.226, 12.091], [8.04, 4.15, 13.444], [9.27, 1.555, 6.45], [6.573, 7.714, 5.708], [2.722, 8.727, 15.405], [0.367, 1.914, 6.173], [4.869, 4.063, 5.522], [7.908, 2.566, 13.342], [4.868, 2.918, 7.856], [9.285, 6.987, 6.168], [3.149, 9.836, 8.725], [6.04, 8.92, 11.973], [9.59, 3.572, 8.495], [6.321, 9.27, 5.235], [7.666, 8.821, 12.484], [9.541, 9.507, 8.076], [1.788, 10.149, 10.739], [3.066, 2.214, 5.935], [0.697, 4.69, 10.41], [0.346, 6.641, 5.777], [5.041, 5.103, 19.144], [8.346, 5.095, 19.058], [10.186, 1.185, 19.466], [3.144, 1.333, 21.644], [6.627, 9.182, 19.159], [8.394, 10.425, 21.165], [4.827, 10.247, 18.832], [6.643, 8.02, 23.179], [0.052, 2.452, 17.553], [6.702, 3.813, 19.564], [9.996, 3.991, 18.806], [6.477, 2.45, 18.028], [10.144, 6.581, 21.655], [3.14, 5.207, 23.129], [8.397, 3.916, 22.752], [7.524, 8.536, 14.052], [4.895, 9.168, 22.75], [5.2, 1.05, 17.366], [1.395, 7.697, 21.363], [4.893, 2.452, 21.359], [4.894, 7.699, 21.361], [3.142, 10.457, 23.112], [10.103, 6.444, 19.497], [8.4, 10.417, 18.952], [1.244, 0.852, 17.335], [10.272, 9.205, 18.935], [8.312, 1.485, 17.612], [8.336, 9.127, 17.265], [10.142, 8.019, 23.178], [3.144, 6.58, 21.656], [3.204, 0.984, 19.535], [1.251, 5.289, 18.964], [6.607, 1.11, 19.545], [1.727, 3.872, 17.5], [6.643, 6.583, 21.652], [3.479, 4.07, 16.205], [10.148, 2.766, 23.172], [9.999, 2.579, 15.734], [8.394, 9.171, 22.75], [4.898, 6.522, 17.782], [8.399, 5.175, 21.172], [1.398, 2.451, 21.353], [1.39, 10.423, 21.165], [4.608, 3.628, 17.871], [6.646, 10.463, 23.122], [5.008, 8.881, 17.135], [4.899, 10.424, 21.166], [10.149, 5.209, 23.13], [1.495, 10.44, 19.074], [3.144, 2.763, 23.179], [6.713, 6.432, 19.467], [7.245, 4.312, 17.274], [4.89, 5.173, 21.173], [4.893, 3.916, 22.754], [8.509, 6.54, 17.562], [6.644, 5.21, 23.124], [3.29, 7.644, 17.112], [6.641, 7.749, 17.715], [10.044, 7.794, 17.59], [3.119, 5.87, 19.502], [8.393, 7.7, 21.361], [10.146, 1.332, 21.646], [6.644, 2.769, 23.175], [1.394, 9.167, 22.75], [6.644, 1.334, 21.647], [3.146, 8.017, 23.181], [10.143, 10.461, 23.12], [8.395, 2.451, 21.359], [1.372, 6.868, 17.643], [6.585, 6.621, 15.851], [1.397, 3.916, 22.751], [1.394, 5.172, 21.17], [3.83, 2.554, 12.79], [-0.061, 0.988, 10.776], [4.806, 6.979, 13.984], [8.706, 10.726, 15.133], [8.049, 4.75, 14.933], [0.676, 2.601, 13.655], [3.198, 5.96, 15.816], [8.948, 6.972, 14.762], [6.818, 1.63, 11.242], [3.224, 0.819, 16.08], [2.933, 9.047, 18.629], [0.116, 8.359, 15.569], [3.032, 2.807, 14.74], [7.03, 5.085, 12.454]]}, "run_times": ["melt and quench of 2 cells with the learned potential PET-MAD, 64 runs (158 atoms): 1,926 to 5,491 s each on 4 vCPUs (AMD EPYC, Intel Xeon).", "r²SCAN relaxation, 122 runs (158 atoms): 113 to 1,238 s each on 16 vCPUs (AMD EPYC, Intel Xeon).", "HSE06 single point, 3 runs (158 atoms): 436 to 869 s each on 16 vCPUs (AMD EPYC, Intel Xeon)."]}